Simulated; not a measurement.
{"formula": "C6H18Mn2O16", "space_group": "P-1", "property": "relaxed structure and formation energy", "method": {"name": "r²SCAN+U+rVV10 (U = 1.7 eV on Mn)", "program": "dft", "known_error": "On molecular and organic crystals with hydrogen in our tests, none with a Hubbard U, it put 14 formation energies 0.1 eV per atom below their measured enthalpies, and made volumes 5% too small, on average. Its competing phases and elements may have used any of our builds. Put on one zero, their energies agreed within 0.13 meV per atom in nine of ten, but about one magnetic run in fifty ended in another state."}, "notes": ["The hull is built from a list of measured and predicted phases of these elements, in the same method. Most of those were relaxed by a learned potential and then loosely by DFT, which in a few left the potential's cell as it was.", "The formula unit of a net moment is MnH₉C₃O₈.", "The energies of the metals with a U, and of O₂, F₂ and Cl₂, each have a shift that is fitted to measured formation enthalpies.", "The formation energy leaves out zero-point energy, which matters with so much hydrogen.", "An organic compound can lie far above the hull and still keep, since its bonds change only over high barriers.", "The groups are judged by their atoms' distances, and leave out bonds to metals.", "A label such as H1 counts that element's sites, in the structure's order.", "The formation energy is relative to Mn's fitted energy, H₂ molecules, graphite and O₂'s fitted energy.", "Our list of phases has no other structure of this formula, so none was compared.", "In our tests on oxides of divalent Mn or Ni, the gap in r²SCAN with a U was mostly too narrow, by up to 1.8 eV.", "r²SCAN+U+rVV10 can choose the wrong magnetic order, or give one to a crystal that really has none."], "caution": "Some of these results are doubtful; see the notes after them.", "structure": {"cell": {"a": 6.147, "b": 7.907, "c": 8.022, "alpha": 108.86, "beta": 96.23, "gamma": 96.41}, "sites": [["Mn", "2i", 0.1946, 0.2394, 0.3018], ["H", "2i", 0.0529, 0.0575, 0.6806], ["H", "2i", 0.0153, 0.4087, 0.6224], ["H", "2i", 0.1575, 0.8725, 0.2562], ["H", "2i", 0.1776, 0.7438, 0.9143], ["H", "2i", 0.2049, 0.9393, 0.9029], ["H", "2i", 0.2214, 0.3166, 0.652], ["H", "2i", 0.3526, 0.7662, 0.6823], ["H", "2i", 0.3828, 0.6544, 0.4882], ["H", "2i", 0.4383, 0.5558, 0.8368], ["C", "2i", 0.2658, 0.5521, 0.1459], ["C", "2i", 0.3386, 0.2558, 0.9462], ["C", "2i", 0.4432, 0.452, 0.055], ["O", "2i", 0.1069, 0.9808, 0.3315], ["O", "2i", 0.1516, 0.3767, 0.5745], ["O", "2i", 0.1597, 0.8091, 0.8291], ["O", "2i", 0.1877, 0.6671, 0.0921], ["O", "2i", 0.207, 0.5103, 0.2773], ["O", "2i", 0.2805, 0.1548, 0.0341], ["O", "2i", 0.3149, 0.2035, 0.7802], ["O", "2i", 0.4618, 0.741, 0.6001]], "relaxed_in": "r²SCAN+U+rVV10 (U = 1.7 eV on Mn)", "before_relaxation": {"source": "a measured one from the Crystallography Open Database", "space_group": "P-1", "cell": {"a": 6.29, "b": 8.021, "c": 8.077, "alpha": 108.52, "beta": 95.07, "gamma": 97.09}, "sites": [["Mn", "2i", 0.1924, 0.2419, 0.2968], ["H", "2i", 0.019, 0.081, 0.691], ["H", "2i", 0.025, 0.389, 0.6], ["H", "2i", 0.168, 0.909, 0.281], ["H", "2i", 0.169, 0.76, 0.883], ["H", "2i", 0.185, 0.921, 0.89], ["H", "2i", 0.208, 0.323, 0.627], ["H", "2i", 0.392, 0.778, 0.663], ["H", "2i", 0.408, 0.675, 0.51], ["H", "2i", 0.45, 0.553, 0.853], ["C", "2i", 0.2681, 0.5512, 0.1458], ["C", "2i", 0.3379, 0.2594, 0.947], ["C", "2i", 0.4423, 0.4523, 0.0546], ["O", "2i", 0.1175, 0.9833, 0.3242], ["O", "2i", 0.1368, 0.3646, 0.565], ["O", "2i", 0.1555, 0.8118, 0.8276], ["O", "2i", 0.1972, 0.6656, 0.0938], ["O", "2i", 0.2067, 0.5073, 0.2746], ["O", "2i", 0.2828, 0.1584, 0.0349], ["O", "2i", 0.31, 0.2107, 0.7842], ["O", "2i", 0.472, 0.7382, 0.6]]}}, "values": {"formation_energy_eV_per_atom": -1.138, "energy_above_hull_meV_per_atom": 49, "band_gap_eV": 3.71, "gap_is_direct": false, "least_direct_gap_eV": 3.76, "density_g_per_cm3": 2.09, "volume_Å3_per_atom": 8.63, "magnetic_order": "ferromagnetic", "kind_of_order_is_decided_in_this_method": false, "net_moment_μB_per_formula_unit": 5.0, "covalent_groups_of_non_metals_per_formula_unit": {"H2O": 8, "C6H2O8": 1}, "dimensions_of_bonding": 0, "is_polar": false, "nearest_neighbours_Å": {"H–O": 0.97, "H–C": 1.09, "C–O": 1.24, "Mn–O": 2.14}, "neighbours": {"Mn": "6 O at 2.14 to 2.25 Å [MnO₆ octahedron, angles 84 to 101°]", "H1, H3 and H8": "1 O at 0.97 to 0.98 Å, facing 1 O at 1.77 to 1.85 Å (O–H···O 155 to 173°)", "H2, H4, H5, H6 and H7": "1 O at 0.98 to 1.00 Å, facing 1 O at 1.66 to 1.74 Å (O–H···O 168 to 179°)", "H9": "1 C at 1.09 Å", "C1 and C2": "2 O at 1.24 to 1.28 Å (124° apart) and 1 C at 1.53 to 1.54 Å", "C3": "1 H at 1.09 Å and 3 C (1 at 1.51, 1 at 1.53 and 1 at 1.54 Å)", "O1, O2, O3 and O8": "2 H at 0.97 to 1.00 Å (103 to 106° apart) and 1 Mn at 2.14 to 2.25 Å", "O4 and O7": "1 C at 1.24 to 1.25 Å", "O5 and O6": "1 C at 1.27 to 1.28 Å and 1 Mn at 2.18 to 2.21 Å (C–O–Mn 125 to 127°)"}, "lowest_mixture_of_other_formulas": [{"formula": "H2O", "space_group": "R-3", "share_of_atoms": 0.643, "formation_energy_eV_per_atom": -1.085, "structure_is_from": "the Materials Project"}, {"formula": "MnCO3", "space_group": "R-3c", "share_of_atoms": 0.238, "formation_energy_eV_per_atom": -1.842, "structure_is_from": "the Materials Project"}, {"formula": "C", "share_of_atoms": 0.083}, {"formula": "CO2", "space_group": "Pa-3", "share_of_atoms": 0.036, "formation_energy_eV_per_atom": -1.419, "structure_is_from": "the Materials Project"}], "energy_above_that_mixture_meV_per_atom": 49}, "measured": ["Measured at an unlisted temperature: a = 6.290 Å, b = 8.021 Å, c = 8.077 Å, α = 108.52°, β = 95.07° and γ = 97.09° (Xue and Chen, Acta Crystallographica E, 2011; COD 2229790). The relaxed volume is 4.6% smaller. In the measured cell, the relaxed fractional coordinates put every atom but H within 0.13 Å of its measured place, and every H within 0.33 Å. A measured place of H is often rough, above all where it was found with X-rays, which hardly see H and put it too near the atom that it is bonded to.", "Measured: volume 9.05 Å³/atom (293 K, diffraction)."], "notes_on_the_results": {"notes": ["DFT reaches this structure both by itself and after a learned potential has taken the relaxation's first steps. No distortion of lower symmetry was looked for, except any that an order of spins or orbitals brings, so the crystal may be unstable against one.", "The lowest orders that were compared lie within 1 meV per magnetic atom of each other, so in this method the crystal would order only below about 10 K, if at all, unless other pairs of spins couple more strongly.", "The strongest bonds, judged by their lengths, form separate Mn₂H₁₈C₆O₁₆ groups, and the shortest contact between those is H–O at 1.66 Å. Between atoms other than H it is O–O at 2.65 Å.", "The relaxed crystal is itself among the listed phases, and the Materials Project or the COD lists a sample in its space group.", "The magnetic order is undecided, since the lowest states are too close to rank with confidence.", "The gap depends on the order: in r²SCAN+U+rVV10 and on the same k-points, another state, with opposed spins and no net moment, has a gap that is 0.06 eV wider.", "Occupations of the d shells' natural orbitals, out of 1 for each spin, with U = 1.7 eV on Mn: Mn, majority 1.00 × 3, 0.99 × 2 and minority 0.08 × 2, 0.02 × 2, 0.01.", "The band gap runs from the top of the valence bands at the zone-boundary point k = (0.5, −0.5, 0.5) in the majority spin to the bottom of the conduction bands at the zone-boundary point k = (0.5, 0, 0) in the other. The least direct gap within one spin lies at a point near k = (0.36, −0.2, 0.37). Here k is in the reciprocal axes of the conventional cell."]}, "run_times": {"relaxation_and_ground_state": ["The learned potential PET-OMat, first guess at the structure, which DFT may not use (42 atoms): 25 s on 4 vCPUs (AMD EPYC).", "r²SCAN+U+rVV10 single point, 24 runs (spin-polarised): from 8 s (42 atoms, 36 k-points, light settings) to 20 s (84 atoms, 18 k-points, light settings) on 16 vCPUs (AMD EPYC), summing to 4.9 min.", "r²SCAN+U+rVV10 relaxation, 4 runs (42 atoms, spin-polarised): from 29 s (24 k-points, 10 steps) to 60 s (120 k-points, 2 steps) on 16 vCPUs (AMD EPYC), summing to 2.8 min.", "r²SCAN+U+rVV10 single point with band energies, 2 runs (42 atoms, 120 k-points, spin-polarised): 41 s (bands at 60 k-points) and 48 s (bands at 119 k-points) on 16 vCPUs (AMD EPYC).", "Together these used 2.5 vCPU-hours."]}}